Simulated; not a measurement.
{"formula": "CsKGa2I8", "space_group": "R-3", "property": "Bader charges", "method": {"name": "r²SCAN+rVV10, with Bader's analysis of the density", "program": "our DFT code", "known_error": "In our tests on over 100 crystals, our DFT code's and VASP's mean charges of an element differed by 0.01 e in the median, and by about 0.3 e at most, in perchlorates, where our DFT code's match a calculation with all the electrons."}, "notes": ["A Bader charge is not an oxidation state: in a salt it's usually smaller, and in an alloy it also counts how the atoms share the space.", "Our own script averages the atoms' charges, and gives any maximum of the density on a bond between two like atoms of a non-metal or metalloid to those atoms.", "The values leave out spin–orbit coupling.", "The remaining notes are on the crystal's structure and ground state.", "The gap of a halide in r²SCAN+rVV10 is typically 25 to 35% too narrow, by our tests.", "With spin–orbit coupling a gap in r²SCAN+rVV10 is usually too narrow, so it needn't be nearer the real one than the gap without."], "structure": {"cell": {"a": 7.542, "c": 32.006}, "sites": [["Cs", "3a", 0, 0, 0], ["K", "3b", 0, 0, 0.5], ["Ga", "6c", 0, 0, 0.2565], ["I", "6c", 0, 0, 0.3361], ["I", "18f", 0.009, 0.3816, 0.5633]], "relaxed_in": "r²SCAN+rVV10", "starting_structure": "a calculated one from the Alexandria database"}, "values": {"mean_charges_e": {"Cs": 0.85, "K": 0.84, "Ga": 1.05, "I": -0.48}, "mean_basin_volumes_Å3": {"Cs": 42.5, "K": 23.3, "Ga": 15.3, "I": 53.4}}, "ground_state": {"method": "r²SCAN+rVV10", "program": "our DFT code", "energy_above_hull_meV_per_atom": 11, "magnetic_order": "none"}, "run_times": {"this_property": ["Our DFT code, r²SCAN+rVV10 single point with Bader charges (12 atoms, 81 k-points): 16 s on 16 vCPUs (Intel Xeon)."]}}